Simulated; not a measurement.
{"formula": "Sc6AgAl2", "space_group": "P4_2/mnm", "property": "relaxed structure and formation energy", "method": {"name": "r²SCAN", "program": "dft", "known_error": "On alloys and other crystals with few anions or none in our tests, it missed measured formation enthalpies by 0.05 eV per atom and volumes by 1.5% on average. Its competing phases and elements may have used any of our builds. Put on one zero, their energies agreed within 0.13 meV per atom in nine of ten, but about one magnetic run in fifty ended in another state."}, "notes": ["A learned potential took the relaxation's first steps, and DFT finished it. No distortion of lower symmetry was looked for, except any that an order of spins or orbitals brings, so the crystal may be unstable against one.", "The hull is built from a list of measured and predicted phases of these elements, in the same method. Most of those were relaxed by a learned potential and then loosely by DFT, which in a few left the potential's cell as it was.", "In our tests the cohesive energies of 22 transition metals missed by 0.4 eV per atom on average, and a compound carries its elements' errors in proportion.", "The states at the Fermi level are averaged over about 0.1 eV.", "A label such as Sc1 counts that element's sites, in the structure's order.", "The formation energy is relative to hcp Sc (ferromagnetic in r²SCAN, unlike the real metal; the moments lower that metal by about 40 meV per Sc atom), fcc Ag and fcc Al.", "Our list of phases has no other structure of this formula, so none was compared."], "caution": "Some of these results are doubtful; see the notes after them.", "structure": {"cell": {"a": 9.133, "c": 4.661}, "sites": [["Sc", "4f", 0.3716, 0.3716, 0], ["Sc", "8i", 0.0252, 0.3194, 0], ["Ag", "2a", 0, 0, 0], ["Al", "4g", 0.2967, 0.7033, 0]], "relaxed_in": "r²SCAN", "before_relaxation": {"source": "a calculated one from the Alexandria database", "space_group": "P4_2/mnm", "cell": {"a": 9.147, "c": 4.648}, "sites": [["Sc", "4f", 0.3697, 0.3697, 0], ["Sc", "8i", 0.0237, 0.3207, 0], ["Ag", "2a", 0, 0, 0], ["Al", "4g", 0.2982, 0.7018, 0]]}}, "values": {"formation_energy_eV_per_atom": -0.243, "energy_above_hull_meV_per_atom": 72, "cohesive_energy_eV_per_atom": 4.05, "band_gap_eV": 0.0, "states_at_fermi_level_per_eV_per_atom": 0.87, "unenhanced_sommerfeld_coefficient_mJ_per_K2_per_mol_of_atoms": 2.05, "density_g_per_cm3": 3.69, "volume_Å3_per_atom": 21.6, "magnetic_order": "antiferromagnetic", "kind_of_order_is_decided_in_this_method": false, "net_moment_μB_per_formula_unit": 0.0, "dimensions_of_bonding": 3, "is_polar": false, "nearest_neighbours_Å": {"Sc–Ag": 2.86, "Sc–Al": 2.95}, "neighbours": {"Sc1": "2 Ag at 2.86 Å, 4 Al (2 at 3.11 and 2 at 3.19 Å) and 7 Sc (2 at 3.20, 4 at 3.23 and 1 at 3.32 Å)", "Sc2": "1 Ag at 2.93 Å, 3 Al (1 at 2.95 and 2 at 3.03 Å) and 8 Sc at 3.20 to 3.33 Å", "Ag": "8 Sc (4 at 2.86 and 4 at 2.93 Å) [cube]", "Al": "10 Sc at 2.95 to 3.19 Å"}, "shortest_distances_of_other_pairs_Å": {"Ag–Al": 3.51}, "lowest_mixture_of_other_formulas": [{"formula": "Sc2Al", "space_group": "P6_3/mmc", "share_of_atoms": 0.667, "formation_energy_eV_per_atom": -0.376, "structure_is_from": "the Materials Project"}, {"formula": "Sc2Ag", "space_group": "Fd-3m", "share_of_atoms": 0.333, "formation_energy_eV_per_atom": -0.195, "structure_is_from": "Alexandria"}], "energy_above_that_mixture_meV_per_atom": 72}, "notes_on_the_results": {"notes": ["The magnetic order is undecided, since the lowest states are too close to rank with confidence. DFT often gives a metal weak moments that the real one lacks, so this one's may not be real.", "In its magnetic order, a distortion shifts atoms by up to 0.01 Å, which is averaged out in the structure that is given."]}, "run_times": {"relaxation_and_ground_state": ["The learned potential PET-MAD, first guess at the structure, which DFT may not use (18 atoms): 12 s on 4 vCPUs (AMD EPYC).", "r²SCAN single point, 2 runs (18 atoms): 15 s (108 k-points, light settings) and 72 s (24 k-points, spin-polarised) on 4 vCPUs (AMD EPYC).", "r²SCAN single point, 21 runs (spin-polarised): from 12 s (18 atoms, 108 k-points, light settings) to 96 s (36 atoms, 54 k-points, light settings) on 16 vCPUs, summing to 17 min.", "r²SCAN relaxation, 4 runs (spin-polarised): from 31 s (18 atoms, 108 k-points, 5 steps) to 78 s (36 atoms, 54 k-points, 5 steps) on 16 vCPUs (AMD EPYC), summing to 4.2 min.", "r²SCAN single point with band energies (36 atoms, 128 k-points, bands at 54 k-points, spin-polarised): 2.2 min on 16 vCPUs (AMD EPYC).", "Together these used 6.3 vCPU-hours."]}}